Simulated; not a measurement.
{"formula": "BiCrO4", "space_group": "P2_1/c", "property": "band gap", "method": {"name": "HSE06, without phonons or spin–orbit coupling, but for the values that name the coupling", "program": "dft", "known_error": "In our tests on 44 magnetic insulators of 3d metals, HSE06 missed the measured gap, mostly an edge of absorption, by 0.7 eV on average, and was usually too wide."}, "notes": ["HSE06's band edges were sought on its k-mesh, at points where the ground state's bands lie at or near their edges, and where its own levels pointed to a narrower gap. So a place that symmetry doesn't fix is usually taken from those bands, and is only rough.", "That is with the moments along c, and is only an estimate, since a magnet's band edges may be other states in the two methods.", "Coordinates of k are in the reciprocal axes of the conventional cell.", "The remaining notes are on the crystal's structure and ground state.", "r²SCAN+U+rVV10 can choose the wrong magnetic order, or give one to a crystal that really has none."], "values": {"band_gap_eV": 2.1, "gap_type": "direct", "valence_top_at": "near k = (0, 0.25, 0)", "conduction_bottom_at": "near k = (0, 0.25, 0)", "least_direct_gap_eV": 2.1, "band_gap_with_spin_orbit_eV": 2.11, "sizes_of_the_largest_moments_within_atomic_spheres_μB": {"Cr": 0.79}}, "structure": {"cell": {"a": 6.866, "b": 7.192, "c": 8.223, "beta": 127.21}, "sites": [["Bi", "4e", 0.2268, 0.152, 0.4314], ["Cr", "4e", 0.3065, 0.6645, 0.6048], ["O", "4e", 0.134, 0.648, 0.0187], ["O", "4e", 0.1931, 0.0132, 0.9436], ["O", "4e", 0.3701, 0.6068, 0.8398], ["O", "4e", 0.3854, 0.213, 0.7738]], "relaxed_in": "r²SCAN+U+rVV10 (U = 1 eV on Cr)", "starting_structure": "a calculated one from the Alexandria database"}, "ground_state": {"method": "r²SCAN+U+rVV10", "program": "dft", "energy_above_hull_meV_per_atom": 59, "band_gap_eV": 0.75, "band_gap_with_spin_orbit_eV": 0.76, "magnetic_order": "ferromagnetic"}, "notes_on_the_results": {"notes": ["Both edges belong to the majority spin.", "The gap with spin–orbit coupling is HSE06's, plus the 0.01 eV that the coupling adds to the gap in r²SCAN+U+rVV10 on this structure.", "The coupling changes the ground state's gap by at most a third, and on average narrows its direct gaps by under a third of the least one, so the bands are taken not to be inverted by it.", "The remaining notes are on the crystal's structure and ground state.", "Another structure of this formula, one built by analogy with a form of BiVO₄, in space group I4_1/a, lies 8 meV per atom below the crystal."]}, "run_times": {"this_property": ["HSE06 single point with band energies (24 atoms, 3×3×3 k-mesh, bands at 10 k-points, spin-polarised): 64 s on 16 vCPUs (Intel Xeon)."]}}